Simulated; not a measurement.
{"formula": "RbCu(SO4)2", "space_group": "P-1", "property": "refractive index and optical absorption", "method": {"name": "r²SCAN by independent particles, moved to HSE06's gap, without excitons, local fields, phonons or spin–orbit coupling", "program": "dft"}, "notes": ["Local fields, which are strong in a molecule or a molecular ion, would lower the index most along its bonds, and can halve the birefringence.", "The onsets share the error of HSE06's gap. In our one test on a compound with trivalent Cu, Ag or Au, the mixed-valent AgO, HSE06's gap was a few tenths of an eV narrower than the measured one, though it often overstates other metals' gaps between d levels.", "Coordinates of k are in the reciprocal axes of the conventional cell.", "The remaining notes are on the crystal's structure and ground state.", "In our tests on oxides and fluorides of Cu or Ag that is beyond divalent, the gap in r²SCAN was typically 45 to 65% narrower than HSE06's, which may itself be too wide."], "caution": "Some of these results are doubtful; see the notes after them.", "values": {"refractive_index_at_long_wavelengths": 2.06, "electronic_permittivity": 4.25, "refractive_index_at_589_nm": 2.76, "refractive_index_at_589_nm_by_polarisation": {"at 58° from b": 1.67, "at 41° from a": 2.87, "at 34° from b": 3.44}, "birefringence_at_long_wavelengths": 0.704, "birefringence_at_589_nm": 1.772, "abbe_number": null, "onset_of_direct_absorption_at_1_per_μm_eV": 2.2, "onset_above_band_gap_eV": 0.03, "onset_of_direct_absorption_at_10_per_μm_eV": 2.29, "direct_absorption_at_589_nm_per_μm": 0, "efficiency_of_an_ideal_solar_cell_0.5_μm_thick_by_direct_absorption_percent": 18.3}, "structure": {"cell": {"a": 4.343, "b": 5.045, "c": 8.905, "alpha": 69, "beta": 83.42, "gamma": 68.96}, "sites": [["Rb", "1a", 0, 0, 0], ["Cu", "1g", 0, 0.5, 0.5], ["S", "2i", 0.4023, 0.6521, 0.7036], ["O", "2i", 0.199, 0.712, 0.5613], ["O", "2i", 0.248, 0.5506, 0.3146], ["O", "2i", 0.2964, 0.4801, 0.856], ["O", "2i", 0.3944, 0.9474, 0.694]], "relaxed_in": "r²SCAN", "starting_structure": "a calculated one from the Alexandria database"}, "ground_state": {"method": "r²SCAN", "program": "dft", "energy_above_hull_meV_per_atom": 31, "magnetic_order": "none"}, "notes_on_the_results": {"notes": ["The shift to HSE06's gap, of 1.06 eV, is probably set by d or f levels. It would then be false for the other transitions, and this spectrum far from the real one.", "Every transition is moved up by 1.06 eV, which makes the least direct gap 2.20 eV, as in HSE06. The band gap in HSE06 is 2.17 eV, and without phonons nothing is absorbed between the two.", "The transition across r²SCAN's least direct gap, at the zone-boundary point k = (0, 0.5, 0), is forbidden or nearly so: its Kane energy 2|p|²/m is under 0.01 eV. No transition at that point up to 3.0 eV higher has a mean Kane energy of 1 eV. But absorption is strong just above that gap, so the transition across the least direct gap doesn't describe the edge.", "Some polarisation reaches 1 per μm at 2.20 eV, and at 2.50 eV all of them do, a spread of 0.30 eV. The first polarisation lies at 22° from b and the last at 61° from b, 82° apart.", "Up to 9 eV, the mean ε₂, smoothed by 0.1 eV, has 5 peaks, of which the lowest in energy and the most prominent are 11 at 2.7 eV, 2.1 at 4.2 eV, 1.1 at 5.4 eV and 0.23 at 7.8 eV.", "The mean index rises by 0.3173 from 656 to 486 nm, for an Abbe number of 5.6, which doesn't count, since the crystal absorbs at or near those wavelengths.", "Sunlight (AM1.5G) offers 11.2 mA/cm² above the band gap of 2.17 eV, of which a film 500 nm thick on a mirror, with no reflection at its front, absorbs 10.6. With only the radiative loss of a perfect absorber with that gap, a film's efficiency would be 18.3%.", "If this gap lies between the filled and the empty d levels of Cu, HSE06 may overstate it, since in pyrite it sets such levels over 1 eV farther apart than GW does (Zhang and Jiang, 2021, Front. Chem. 9, 747972). The onsets would then be too high, and the index too low.", "In hindsight, the test on AgO probably shows no error of HSE06's.", "The remaining notes are on the crystal's structure and ground state.", "The crystal's relaxation moved far from the starting structure."], "on_the_method": {"known_error": "In our test on pyrite, in which so large a shift was set by d levels, this method put the edge of absorption over 1 eV too high."}}, "run_times": {"this_property": ["HSE06 single point with band energies (12 atoms, 90 k-points, bands at 6 k-points): 29 s on 16 vCPUs (Intel Xeon).", "r²SCAN single point with independent-particle optics (12 atoms, 120 k-points, 81 bands, k·p interpolation between the k-points): 74 s on 4 vCPUs (Intel Xeon).", "r²SCAN single point with independent-particle optics (12 atoms, 120 k-points, 1 k-point for the optics, 16 empty bands): 31 s on 4 vCPUs (Intel Xeon).", "Together these used 15 vCPU-minutes."]}}